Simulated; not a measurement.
{"formula": "LiCl·2H2O", "space_group": "P2_1/c", "property": "band gap", "method": {"name": "HSE06, without phonons or spin–orbit coupling, but for the values that name the coupling", "program": "dft"}, "structure": {"cell": {"a": 6.054, "b": 9.253, "c": 6, "beta": 114.37}, "sites": [["Li", "4e", 0.0063, 0.1618, 0.4585], ["O", "4e", 0.1883, 0.6935, 0.8154], ["O", "4e", 0.2134, 0.0106, 0.7117], ["H", "4e", 0.2054, 0.5948, 0.765], ["H", "4e", 0.2384, 0.0453, 0.8746], ["H", "4e", 0.3536, 0.7196, 0.9231], ["H", "4e", 0.3742, 0.5156, 0.2239], ["Cl", "4e", 0.289, 0.1267, 0.222]], "relaxed_in": "r²SCAN+rVV10", "starting_structure": "a guess, made by putting other elements into another crystal's structure, and relaxing or resizing it with learned potentials"}, "values": {"band_gap_eV": 6.8, "gap_type": "direct", "valence_top_at": "Γ", "conduction_bottom_at": "Γ", "least_direct_gap_eV": 6.8, "band_gap_with_spin_orbit_eV": 6.78}, "ground_state": {"method": "r²SCAN+rVV10", "program": "dft", "energy_above_hull_meV_per_atom": 0, "band_gap_eV": 5.86, "magnetic_order": "none"}, "notes_on_the_results": {"notes": ["The gap with spin–orbit coupling is HSE06's, less the 0.02 eV that the coupling takes from the gap in r²SCAN on this structure."], "on_the_method": {"known_error": "In our tests on 19 crystals other than halides to which it gave over 6 eV, HSE06 missed the measured gap, mostly an edge of absorption, by 0.65 eV on average, and was usually too narrow."}}, "run_times": {"this_property": ["HSE06 single point with band energies (32 atoms, 18 k-points, bands at 7 k-points): 15 s on 16 vCPUs (Intel Xeon).", "r²SCAN single point (32 atoms, 32 k-points): 12 s on 4 vCPUs (Intel Xeon).", "r²SCAN single point (32 atoms, 120 k-points): 10 s on 16 vCPUs (Intel Xeon).", "r²SCAN single point with band energies (32 atoms, 32 k-points, bands at 88 k-points): 11 s on 16 vCPUs (Intel Xeon).", "r²SCAN single point with band energies (32 atoms, 32 k-points, bands at 5 k-points): 15 s on 4 vCPUs (Intel Xeon).", "r²SCAN+SOC single point with band energies (32 atoms, 32 k-points, with a search for the band edges over many further k-points): 13 s on 16 vCPUs (Intel Xeon).", "Together these used 15 vCPU-minutes.", "Of these, the runs added for a study of the band edges with spin–orbit coupling (methods run: r²SCAN, r²SCAN+SOC) used 11 vCPU-minutes.", "A calculation may also rest on runs that weren't added for it."]}}